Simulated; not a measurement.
{"formula": "La3Rh4Ge2", "space_group": "C2/m", "property": "optical response and colour of a metal", "method": {"name": "r²SCAN", "program": "dft", "known_error": "In our tests on 21 metals, its reflectance near 633 nm missed the measured one by 4 percentage points in the median, but by 19 to 28 in copper, TiN and AuAl₂, and in an earlier test by 38 in VN."}, "notes": ["The spectrum is that of independent particles, without local fields or spin–orbit coupling. The free electrons' damping isn't calculated, but taken as 0.1 eV. The transitions between bands are smeared by 0.1 eV, and their lifetimes, which would smooth peaks and dips, are left out.", "A reflectance is a flat surface's at normal incidence, and the colour is that of its mirror reflection in daylight. They and ε are means over polarisations. The film is free-standing and has that mean ε, and the sunlight is AM1.5G. The sphere is far smaller than the wavelength, and a value for a range is a mean over photon energy.", "r²SCAN misplaces the f levels of La, so the transitions from or to them are unreliable.", "The lowest plasmon is taken as the first energy at which ε₁ rises through zero with an ε₂ under 2, or under 5 if that zero is sharp. The strongest peak of energy loss can lie far higher. Over 8 eV ε₁ often grazes zero, so the plasmon can be many eV wide, and another zero could have counted. Its energy hasn't been tested against measurement."], "structure": {"cell": {"a": 11.164, "b": 4.222, "c": 8.885, "beta": 111.36}, "sites": [["La", "2a", 0, 0, 0], ["La", "4i", 0.3651, 0, 0.3078], ["Rh", "4i", 0.1538, 0, 0.4405], ["Rh", "4i", 0.2836, 0, 0.9314], ["Ge", "4i", 0.3543, 0, 0.6975]], "relaxed_in": "r²SCAN", "starting_structure": "a calculated one from the Alexandria database"}, "values": {"unscreened_plasma_energy_of_free_electrons_eV": 2.92, "least_unscreened_plasma_energy_over_polarisations_eV": 2.02, "polarisation_of_plasmon_and_onset": "in the direction in which the crystal conducts best", "lowest_plasmon_eV": 12.51, "interband_onset_eV": null, "reflectance_percent": {"450 nm": 51, "550 nm": 53, "633 nm": 55, "650 nm": 55}, "permittivity_at_633_nm": {"ε1": 1.5, "ε2": 22}, "interband_ε2": {"0.5 eV": 41, "0.75 eV": 33, "1 eV": 27, "1.25 eV": 28, "1.5 eV": 28, "2 eV": 22, "3 eV": 14, "5 eV": 7.3}, "colour_CIELAB": {"L*": 78, "a*": 1, "b*": 3, "C*": 3}, "sunlight_absorbed_by_an_opaque_piece_percent": 45, "daylight_through_a_10_nm_film_percent": 23, "width_of_hyperbolic_range_eV": 0.0, "absorption_of_a_small_sphere_in_water_um2_per_um3": {"400 to 700 nm": 14, "700 to 1350 nm": 4.4}, "mean_interband_ε2_from_800_to_2500_nm": 31}, "ground_state": {"method": "r²SCAN", "program": "dft", "energy_above_hull_meV_per_atom": 68, "magnetic_order": "none"}, "notes_on_the_results": {"notes": ["The free electrons' plasma energy is 2.92 eV (3.4 along b, 3.1 at 3° from c and 2.0 nearly perpendicular to the bc plane). The plasmon is given for light polarised in the direction in which the crystal conducts best. That polarisation's ε₁ first rises through zero at 0.78 eV, but with an ε₂ of 42 that is too damped to count as a plasmon. The lowest zero that is sharp, or has little loss, is the plasmon at 12.51 eV.", "For light polarised in the direction in which the crystal conducts best, the ε₂ of the transitions between bands is already over 1 at 0.3 eV, the lowest energy that is looked at, so no onset is given. A clear window, in which it stays under 1 just above the plasmon, is looked for only where the plasmon lies under 5 eV.", "At 633 nm, by axis, ε is −7.3 + 24i along b, 0.67 + 24i at 21° from c and 11 + 18i at 43° from a. Depending on the polarisation, the reflectance runs from 47 to 63%, a contrast of 16 points.", "The absorption of a small sphere of it in water has no strong, clear peak between 0.5 and 5 eV, but rises to 67 μm² per μm³ by 5 eV. The sphere's plasmon needs ε₁ near −3.5 and a small ε₂.", "From 1.53 eV to 3.40 eV, ε₁ is negative for one polarisation and positive for another, and that is the widest of several such stretches. But to count as hyperbolic it has to be larger in size than ε₂ in both, and no such range is 0.05 eV wide. Within that stretch it comes nearest at 2.12 eV, where ε is −6.6 + 19i along b and 9.7 + 20i at 36° from a."]}, "run_times": {"this_property": ["r²SCAN single point with independent-particle optics (9 atoms, 375 k-points, 178 bands, k·p interpolation between the k-points): 66 s on 16 vCPUs (AMD EPYC)."]}}